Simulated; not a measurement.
{"fragment": "NH", "formula": "HN", "face": "ScSi(010)", "about": "Part of a network of reactions for the thermal atomic layer deposition of ScSi on itself. The slab was cut from the crystal at rev-vdW-DF2's lattice (a = 3.975, b = 9.870, c = 3.658 Å), and is 7.6 Å thick, with its lowest 50% of atoms held and Sc and Si outermost. In rev-vdW-DF2 it had the lowest surface energy of 26 endings of 9 low-index faces that aren't polar, each in its smallest cell, at chemical potentials midway between those of the film's equilibria with its two neighbouring solids. In rev-vdW-DF2's tests of this slab with Cl, CO and an adatom, a finer k-mesh than the energies' moved an energy of adsorption by up to 0.01 eV (0.6%), a wider cell (where the site was the same) by 0.007 eV (0.3%), and more held layers by 0.02 eV (1.1%), where the percentages are of those energies' mean size. Its low work function can bring the program's warning of density in the vacuum, but 7.5 Å more vacuum moved the energies of HN(CH₃)₂, CH₃ and Br by at most 0.001 eV (0.1% of their binding).", "method": "Plane-wave PAW DFT. rev-vdW-DF2 made the structures and vibrations, from starts that learned potentials proposed, and r²SCAN+rVV10, optB88-vdW and RPBE are single points on those structures. optB88-vdW is close kin to rev-vdW-DF2, so their agreement shows little, and RPBE has no dispersion, so it binds large fragments too weakly. A star marks what is adsorbed. Each fragment is alone in its cell on a clean face, where a film that grows is crowded and rough. Energies are electronic, with no zero-point energy unless they say so. The slab is Sc32Si32, with its lowest 32 atoms held, in a cell of 1.16 nm² by 22.5 Å, with a dipole correction. Its k-mesh is 2×2 shifted for structures and 3×3 for energies, which are extrapolated from a Gaussian smearing of 0.2 eV. Each energy had a search for lower electronic states. rev-vdW-DF2's also tested for a magnet, and the other methods have spin only where it found one. Free molecules and solids were relaxed in rev-vdW-DF2 too, in cells and meshes of their own, and each method has one cutoff for them and the slab. Atoms count as bonded within 1.22 times the sum of their covalent radii plus 0.1 Å, and hollows of different stacking aren't told apart. Wavenumbers are with the slab held still, so by the reduced mass the stretch of a bond to one of its atoms is too low, by up to about half where that atom is much the lighter.", "search": "The learned potential PET-MAD relaxed 32 starts, which were made by docking it at random sites. It then tried 16 changes to the lowest. Another learned potential relaxed 48 more starts. DFT relaxed 3 of the proposed structures.", "known_errors": ["Against 9 binding energies of H, O and small molecules on Ru, Rh and Ir, derived from measurements, the mean absolute error was 0.33 eV (29% of the mean size) in rev-vdW-DF2, 0.49 (43%) in r²SCAN+rVV10, 0.33 (29%) in optB88-vdW and 0.29 (25%) in RPBE. In rev-vdW-DF2, all of them were too strong. RPBE's error is mostly that of NH₃ and two alkanes, which it binds too weakly or not at all. In rev-vdW-DF2, 7 differences between them of over 0.2 eV (0.61 on average) were 25% off, and 100% had the right sign. So rev-vdW-DF2 missed our pass mark (0.2 eV and 25%, with differences under 50% off and 85% right in sign). Trends between faces are barely tested. No measured case had a halogen, a precursor or a large ligand, or was on Mo or a compound.", "A random 75 early fragments were searched again, about three times as hard and from another seed. In rev-vdW-DF2 that found a state over 0.1 eV lower (3% of a mean formation energy) in 6 of them, by at most 0.8 eV. The larger ones among them had had about 50 to 65 starts on PET-MAD, where later ones have 112."], "formation_energy_eV": {"reaction": "NH3(g) → NH* + H2(g)", "rev-vdW-DF2": -0.46, "r²SCAN+rVV10": -0.4, "optB88-vdW": -0.54, "RPBE": -0.01, "range": "0.53 eV, 150% of their mean size (0.14 eV without RPBE)", "signs": "too near zero to tell"}, "in_rev-vdW-DF2": {"bonded": "N to 2 Sc and 1 Si", "bonds_to_the_slab_Å": {"N1–Si(s)": [1.86], "N1–Sc(s)": [2.16, 2.16]}, "own_bonds_Å": {"N1–H2": 1.03}, "bader_charge_e": -1.4, "bader_charges_e": {"N1": -1.72, "H2": 0.32}, "work_function_eV": {"clean": 2.93, "with_it": 2.98}, "d_band_centre_of_the_bonded_atoms_when_clean_eV": 1.38, "largest_move_of_a_slab_atom_Å": 0.16, "wavenumbers_cm-1": "332 336 466 636 779 3316", "poses_and_their_eV_above_it_on_the_structures_mesh": [["N to 2 Sc and 1 Si", 0.0], ["N to 2 Sc", 0.25]], "structure_Å": "N1 0.00 0.00 1.08; H2 -0.37 0.34 1.97; Si(s) -0.92 0.85 -0.29; Sc(s) -0.52 -1.84 0.07; Sc(s) 1.79 0.68 0.07"}, "run_times": ["a search for a fragment's poses with the learned potential PET-MAD (66 atoms): 61 s on 16 vCPUs (AMD EPYC).", "relaxations with a learned potential, and not DFT (66 atoms): 6 s on one shared H100.", "rev-vdW-DF2 relaxation of a slab, 4 runs (64 to 66 atoms): 48 to 173 s each on 16 vCPUs (AMD EPYC, Intel Xeon).", "rev-vdW-DF2 single point on a slab, with a search for lower electronic states, 3 runs (64 to 66 atoms): 38 to 343 s each on 16 vCPUs (AMD EPYC, Intel Xeon).", "r²SCAN+rVV10 single point on a slab, with a search for lower electronic states, 2 runs (64 to 66 atoms): 80 to 267 s each on 16 vCPUs (AMD EPYC, Intel Xeon).", "optB88-vdW single point on a slab, with a search for lower electronic states, 2 runs (64 to 66 atoms): 41 to 47 s each on 16 vCPUs (AMD EPYC).", "RPBE single point on a slab, with a search for lower electronic states, 2 runs (64 to 66 atoms): 32 to 60 s each on 16 vCPUs (AMD EPYC, Intel Xeon).", "rev-vdW-DF2 force constants of an adsorbate by finite differences in the DFT code (66 atoms): 134 s on 16 vCPUs (AMD EPYC)."]}